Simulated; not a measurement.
{"formula": "AgP3Se6", "space_group": "C2", "property": "Seebeck coefficient against doping and temperature", "of": {"carriers": "holes"}, "method": {"name": "Boltzmann equation at a constant relaxation time, on r²SCAN's bands with spin–orbit coupling and without rVV10", "program": "The DFT code and BoltzTraP2 26.3.1", "known_error": "In our only tests with gaps over 1 eV in r²SCAN, on three oxides and TiCoSb, whose gaps reach 2.2 eV, it fell short of all 14 measured coefficients, typically by a third."}, "notes": ["BoltzTraP2 interpolated the bands from 357 k-points that symmetry leaves distinct, and misses further points near the edges by about 1 meV.", "Each mass is that of one parabolic band with as many holes and the same conductivity or Seebeck coefficient. Those are of the holes alone, and count the undoped crystal's own among them.", "The values without an axis are for grains of all orientations side by side. In so low a symmetry the axes are the conductivity's principal ones, which are found anew at each doping and temperature.", "While one sign of carrier conducts, the coefficient depends on how the relaxation time changes with energy, and not on its length. The second set of values has scattering in proportion to the density of states, which in doped crystals missed measurements by more, nearly always falling short, and sometimes had the wrong sign.", "Doping only moves the Fermi level in the static crystal's bands, which is crude at 10²¹ per cm³. Phonon drag and polarons are left out, and whether the crystal can be so doped or so heated isn't calculated.", "The remaining notes are on the crystal's structure and ground state.", "r²SCAN+rVV10 puts Cu's and Ag's filled d levels too high, so such a compound's gap is typically 0.6 to 1.1 eV too narrow, and can close."], "caution": "Some of these results are doubtful; see the notes after them.", "values": {"net_doping_per_cm3": [1e+18, 1e+19, 1e+20, 1e+21], "seebeck_coefficient_microvolt_per_K": {"300 K": [459, 266, 110, 51], "600 K": [574, 378, 199, 87], "900 K": [574, 452, 264, 114]}, "seebeck_coefficient_with_scattering_by_density_of_states_microvolt_per_K": {"300 K": [396, 204, 55, -9], "600 K": [490, 294, 114, -3], "900 K": [501, 356, 167, 19]}, "seebeck_coefficient_by_axis_microvolt_per_K": {"best conducting": {"300 K": [453, 260, 104, 65], "600 K": [560, 364, 184, 103], "900 K": [576, 433, 245, 128]}, "second": {"300 K": [472, 280, 125, 37], "600 K": [601, 405, 226, 70], "900 K": [595, 480, 291, 97]}, "third": {"300 K": [456, 262, 103, 47], "600 K": [565, 368, 190, 82], "900 K": [524, 444, 258, 113]}}, "conductivity_over_relaxation_time_1e18_per_ohm_m_s": {"300 K": [0.04, 0.4, 3.6, 24], "600 K": [0.034, 0.34, 3.2, 22], "900 K": [0.03, 0.27, 2.6, 19]}, "conductivity_over_relaxation_time_by_axis_1e18_per_ohm_m_s": {"best conducting": {"300 K": [0.065, 0.64, 5.6, 32], "600 K": [0.052, 0.51, 4.7, 29], "900 K": [0.042, 0.38, 3.6, 25]}, "second": {"300 K": [0.032, 0.32, 3.3, 28], "600 K": [0.032, 0.32, 3.2, 26], "900 K": [0.033, 0.3, 2.9, 22]}, "third": {"300 K": [0.023, 0.23, 1.9, 12], "600 K": [0.019, 0.18, 1.7, 10], "900 K": [0.016, 0.14, 1.3, 9.1]}}, "undoped_seebeck_coefficient_microvolt_per_K": {"600 K": -14, "900 K": -12}, "undoped_seebeck_coefficient_with_scattering_by_density_of_states_microvolt_per_K": {"600 K": 119, "900 K": 85}, "undoped_seebeck_coefficient_by_axis_microvolt_per_K": {"best conducting": {"600 K": 110, "900 K": 33}, "second": {"600 K": -126, "900 K": -27}, "third": {"600 K": -82, "900 K": -72}}, "undoped_conductivity_over_relaxation_time_1e18_per_ohm_m_s": {"600 K": 0.00025, "900 K": 0.013}, "undoped_conductivity_over_relaxation_time_by_axis_1e18_per_ohm_m_s": {"best conducting": {"600 K": 0.00032, "900 K": 0.016}, "second": {"600 K": 0.00026, "900 K": 0.014}, "third": {"600 K": 0.00016, "900 K": 0.008}}, "undoped_carriers_of_each_sign_per_cm3": {"600 K": 3600000000000000.0, "900 K": 2.3e+17}, "fermi_level_below_the_valence_band_top_eV": {"300 K": [-0.07, -0.01, 0.09, 0.29], "600 K": [-0.21, -0.09, 0.05, 0.27], "900 K": [-0.38, -0.2, -0.01, 0.23]}, "conductivity_mass_in_electron_masses": {"300 K": [0.71, 0.71, 0.78, 1.2], "600 K": [0.82, 0.83, 0.89, 1.3], "900 K": [1.0, 1.0, 1.1, 1.5]}, "seebeck_mass_in_electron_masses": {"300 K": [0.77, 0.77, 0.87, 1.7], "600 K": [0.93, 0.94, 1.0, 1.5], "900 K": [1.1, 1.1, 1.2, 1.4]}, "highest_power_factor_over_relaxation_time_1e10_W_per_m_K2_s": {"300 K": 6.3, "600 K": 17, "900 K": 26}, "doping_at_that_power_factor_per_cm3": {"300 K": 1e+21, "600 K": 7e+20, "900 K": 6e+20}, "seebeck_coefficient_at_that_power_factor_microvolt_per_K": {"300 K": 51, "600 K": 100, "900 K": 147}, "with_a_coefficient_of_at_least_100_microvolt_per_K": {"highest_power_factor_over_relaxation_time_1e10_W_per_m_K2_s": {"300 K": 4.4}, "doping_at_that_power_factor_per_cm3": {"300 K": 1e+20}, "seebeck_coefficient_at_that_power_factor_microvolt_per_K": {"300 K": 105}}, "gap_of_these_bands_eV": 1.01}, "structure": {"cell": {"a": 6.254, "b": 11.385, "c": 6.98, "beta": 105.9}, "sites": [["Ag", "2a", 0, 0, 0], ["P", "2a", 0, 0.3367, 0], ["P", "4c", 0.0501, 0.6828, 0.1655], ["Se", "4c", 0.2197, 0.5225, 0.2793], ["Se", "4c", 0.2402, 0.341, 0.747], ["Se", "4c", 0.224, 0.1976, 0.2397]], "relaxed_in": "r²SCAN+rVV10", "starting_structure": "a calculated one, made by putting other elements into a structure from the Materials Project or the Crystallography Open Database and relaxing it with the learned potential PET-OMat"}, "ground_state": {"method": "r²SCAN+rVV10", "program": "dft", "energy_above_hull_meV_per_atom": 13, "magnetic_order": "none"}, "notes_on_the_results": {"notes": ["The undoped crystal's own electrons and holes change the coefficient by 10 μV/K or more up to 10¹⁸ per cm³ at 900 K, and the second set's often at heavier doping and lower temperature too. Those values hang on the gap, and on giving electrons and holes the same relaxation time. r²SCAN usually makes a gap too narrow. HSE06 gives these bands a gap of 1.38 eV.", "The bands have a gap of 1.01 eV, against a gap of 1.05 eV without spin–orbit coupling.", "Within 0.3 eV of their top, the valence bands have maxima at the zone-boundary point k = (0, 0, 0.5) (one valley) and at the zone-boundary point k = (0, 1, 0) (one valley, 0.24 eV lower). Here k is in the reciprocal axes of the conventional cell. Valleys with a barrier of under 15 meV between them count as one.", "The undoped values hang on the gap, and the coefficient above all on the assumption that electrons and holes have the same relaxation time. At 600 and 900 K the two sets disagree even in its sign, so the bands alone don't settle it. At 600 K they hold only for a perfect crystal, since a real one's defects can outnumber so few carriers. At 300 K the gap is too wide for the sums to give them.", "The highest power factor is sought among the dopings of 10¹⁷ to 10²¹ per cm³ that give the coefficient the carriers' own sign, and leave the Fermi level within 0.5 eV of the gap. At 300 K it is still rising at one of those limits. At 300 K its coefficient is under 100 μV/K in size, so the carriers' own conduction of heat would leave a poor thermoelectric.", "The remaining notes are on the crystal's structure and ground state.", "The crystal's relaxation moved far from the starting structure."]}, "run_times": {"this_property": ["r²SCAN single point, 2 runs (10 atoms): 11 s (45 k-points) and 29 s (180 k-points) on 4 vCPUs (AMD EPYC).", "r²SCAN single point with band energies, 2 runs (10 atoms, 45 k-points): 12 s (bands at 16 k-points) and 25 s (bands at 77 k-points) on 4 vCPUs (AMD EPYC).", "r²SCAN+SOC single point with band energies, 3 runs (10 atoms, 45 k-points): from 43 s (bands at 144 k-points) to 78 s (bands at 198 k-points) on 16 vCPUs, summing to 3.0 min.", "BoltzTraP2, band interpolation and Boltzmann transport (10 atoms, 16 bands, 357 irreducible k-points): 7 s on 4 vCPUs (Intel Xeon).", "BoltzTraP2, band interpolation and search for valleys (10 atoms, 16 bands, 357 irreducible k-points): 3 s on 4 vCPUs (Intel Xeon).", "Together these used 54 vCPU-minutes."]}}